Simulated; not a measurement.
{"formula": "Cu2CdSiTe4", "space_group": "I-42m", "property": "relaxed structure and formation energy", "method": {"name": "r²SCAN+rVV10", "program": "dft", "known_error": "On compounds with a large volume per atom in our tests, it missed measured formation enthalpies by 0.06 eV per atom and volumes by 1.7% on average. Its competing phases and elements may have used one too. Put on one zero, their energies agreed within 0.13 meV per atom in nine of ten, but about one magnetic run in fifty ended in another state."}, "notes": ["A learned potential took the relaxation's first steps, and DFT finished it. No distortion of lower symmetry was looked for, except any that an order of spins or orbitals brings, so the crystal may be unstable against one.", "The values with spin–orbit coupling rest on a further run, with no atom moved. All the others leave it out.", "The hull is built from a list of measured and predicted phases of these elements, in the same method. Most of those were relaxed by a learned potential and then loosely by DFT, which in a few left the potential's cell as it was.", "In our tests the cohesive energies of 22 transition metals missed by 0.4 eV per atom on average, and a compound carries its elements' errors in proportion.", "The formation energy is relative to fcc Cu, hcp Cd, diamond Si and trigonal Te.", "Our list of phases has no other structure of this formula, so none was compared.", "r²SCAN+rVV10 puts Cu's and Ag's filled d levels too high, so such a compound's gap is typically 0.6 to 1.1 eV too narrow, and can close.", "With spin–orbit coupling a gap in r²SCAN+rVV10 is usually too narrow, so it needn't be nearer the real one than the gap without."], "values": {"formation_energy_eV_per_atom": -0.205, "energy_above_hull_meV_per_atom": 8, "cohesive_energy_eV_per_atom": 3.26, "band_gap_eV": 0.75, "gap_is_direct": false, "least_direct_gap_eV": 0.77, "density_g_per_cm3": 5.86, "volume_Å3_per_atom": 27.55, "magnetic_order": "none", "formation_energy_with_spin_orbit_eV_per_atom": -0.196, "band_gap_with_spin_orbit_eV": 0.58, "least_direct_gap_with_spin_orbit_eV": 0.6, "dimensions_of_bonding": 3, "is_polar": false, "nearest_neighbours_Å": {"Si–Te": 2.55, "Cu–Te": 2.56, "Cd–Te": 2.83}, "neighbours": {"Cu": "4 Te at 2.56 Å [CuTe₄ tetrahedron, angles 106 to 116°]", "Cd": "4 Te at 2.83 Å [CdTe₄ tetrahedron]", "Si": "4 Te at 2.55 Å [SiTe₄ tetrahedron, angles 103 to 113°]", "Te": "1 Si at 2.55 Å, 2 Cu at 2.56 Å and 1 Cd at 2.83 Å"}, "lowest_mixture_of_other_formulas": [{"formula": "Cu3SiTe4", "space_group": "I-42m", "share_of_atoms": 0.621, "formation_energy_eV_per_atom": -0.115, "structure_is_from": "Alexandria"}, {"formula": "CdTe", "space_group": "F-43m", "share_of_atoms": 0.25, "formation_energy_eV_per_atom": -0.517, "structure_is_from": "the Materials Project"}, {"formula": "Si2Te3", "space_group": "P1", "share_of_atoms": 0.108, "formation_energy_eV_per_atom": -0.097, "structure_is_from": "our own calculations"}, {"formula": "Cu4Si", "space_group": "P2_13", "share_of_atoms": 0.022, "formation_energy_eV_per_atom": -0.088, "structure_is_from": "our own calculations"}], "energy_above_that_mixture_meV_per_atom": 8}, "measured": ["Measured: density 5.8811 g/cm³ (tetragonal, calculated from X-ray cell).", "Measured: density 5.86 g/cm³ (stannite, 300 K, X-ray)."], "structure": {"cell": {"a": 6.116, "c": 11.785}, "sites": [["Cu", "4d", 0, 0.5, 0.25], ["Cd", "2a", 0, 0, 0], ["Si", "2b", 0, 0, 0.5], ["Te", "8i", 0.2299, 0.2299, 0.3652]], "relaxed_in": "r²SCAN+rVV10", "before_relaxation": {"source": "a calculated one from the Materials Project", "space_group": "I-42m", "cell": {"a": 6.169, "c": 12.041}, "sites": [["Cu", "4d", 0, 0.5, 0.25], ["Cd", "2a", 0, 0, 0], ["Si", "2b", 0, 0, 0.5], ["Te", "8i", 0.2304, 0.2304, 0.3656]]}}, "notes_on_the_results": {"notes": ["Through its 4 Te, Cu shares corners with 4 Cu (Cu–Te–Cu 115°), 4 Cd and 4 Si. Through its 4 Te, Cd shares corners with 8 Cu and 4 Si. Through its 4 Te, Si shares corners with 8 Cu and 4 Cd.", "The relaxed crystal is itself among the listed phases, one from the Materials Project, and the Materials Project or the COD lists a sample in its space group.", "No moments survive from a start with parallel spins.", "The band gap is indirect, from Γ to the zone-boundary point k = (0.5, 0.5, 0). The least direct gap lies at Γ. Here k is in the reciprocal axes of the conventional cell."]}, "run_times": {"relaxation_and_ground_state": ["r²SCAN+rVV10 single point, 4 runs (8 atoms): from 8 s (75 k-points) to 35 s (200 k-points) on 4 vCPUs, summing to 74 s.", "r²SCAN+rVV10 relaxation (8 atoms, 75 k-points, 5 steps): 23 s on 4 vCPUs (AMD EPYC 7R43).", "r²SCAN+rVV10 single point with band energies, 2 runs (8 atoms, 5×5×5 k-mesh): 8 s (bands at 7 k-points) and 24 s (bands at 70 k-points) on 4 vCPUs.", "r²SCAN+rVV10+SOC single point with band energies (8 atoms, 75 k-points, bands at 7 k-points): 61 s on 4 vCPUs (Intel Xeon Platinum 8259CL).", "r²SCAN+rVV10+SOC single point with band energies (8 atoms, 75 k-points, with a search for the band edges over many further k-points): 4 s on one H100 GPU.", "Together these used 13 vCPU-minutes and 4 s of an H100."]}}